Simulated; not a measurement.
{"formula": "SrGdCuTeSe2", "space_group": "Cmcm", "property": "electric field gradients and quadrupole couplings", "method": {"name": "r²SCAN+rVV10", "program": "dft", "known_error": "In our tests on 74 crystals, none a known magnet or with a U, 83 quadrupole couplings lay typically 10% from the measured ones, but small ones can be far off, and in four salts with nearly degenerate d orbitals Fe's Mössbauer splittings were mostly 1.6 to 3 times too large."}, "notes": ["The gradients are for atoms at rest. Vzz is the tensor's principal value of largest size. A coupling is the size of eQVzz/h, for the isotope's tabulated quadrupole moment Q (Stone, IAEA, INDC(NDS)-0833, 2021).", "Spin–orbit coupling is left out, which can move the gradients at and beside Gd and Te. In our tests it moved some heavy elements' by next to nothing, and Bi's in Bi₂Se₃ by over half.", "The gradient at Gd is less sure than the known error says: in our tests on three metals, Gd's was 0.4 to 1.6 times the measured one.", "The gradients are those of the magnetic state, whose order, uneven filling of the orbitals or slight distortion can give a site a gradient or an asymmetry that the structure's symmetry forbids. Where it makes a site's atoms differ, the largest is given. An NQR line leaves out the hyperfine field of that order, which would split it.", "The remaining notes are on the crystal's structure and ground state.", "Without spin–orbit coupling, a narrow gap in r²SCAN+rVV10 of a compound of Sb, Te, Hg or Tl can be too wide as well as too narrow.", "r²SCAN+rVV10 can choose the wrong magnetic order, or give one to a crystal that really has none."], "caution": "Some of these results are doubtful; see the notes after them.", "values": {"sites": {"Sr": {"Vzz_1e21_V_per_m2": -3.14, "asymmetry": 0.33, "isotope": "87Sr", "quadrupole_coupling_size_MHz": 23.2, "highest_NQR_line_MHz": 3.83}, "Gd": {"Vzz_1e21_V_per_m2": 3.51, "asymmetry": 0.86, "isotope": "155Gd", "quadrupole_coupling_size_MHz": 108, "highest_NQR_line_MHz": 60.1}, "Cu": {"Vzz_1e21_V_per_m2": 1.5, "asymmetry": 0.47, "Vzz_axis": "along a", "isotope": "63Cu", "quadrupole_coupling_size_MHz": 7.98, "highest_NQR_line_MHz": 4.13}, "Te": {"Vzz_1e21_V_per_m2": -10.8, "asymmetry": 0.08}, "Se": {"Vzz_1e21_V_per_m2": 9.67, "asymmetry": 0.19}}}, "structure": {"cell": {"a": 4.147, "b": 13.925, "c": 11.19}, "sites": [["Sr", "4c", 0, 0.2256, 0.25], ["Gd", "4a", 0, 0, 0], ["Cu", "4c", 0, 0.5259, 0.25], ["Te", "4c", 0, 0.9099, 0.25], ["Se", "8f", 0, 0.3683, 0.5745]], "relaxed_in": "r²SCAN+rVV10", "starting_structure": "a calculated one from the Open Quantum Materials Database"}, "ground_state": {"method": "r²SCAN+rVV10", "program": "dft", "energy_above_hull_meV_per_atom": 23, "magnetic_order": "antiferromagnetic", "kind_of_order_is_decided_in_this_method": false}, "notes_on_the_results": {"notes": ["By Löwdin's projections, Cu's d orbitals hold 9.80 electrons, and dxy + dx²−y² − (dxz + dyz)/2 − dz² is −0.01, with z along the axis of Vzz. These counts move charge from anions to cations, so they compare only between sites with like neighbours, and to about 0.03 electron. A positive imbalance makes Vzz more positive, but uneven p orbitals, which aren't counted, often outweigh it.", "Where the asymmetry is near 1, Vzz's sign and axis say little.", "The remaining notes are on the crystal's structure and ground state.", "The magnetic order is undecided, since the lowest states are too close to rank with confidence.", "The gap depends on the order: in r²SCAN+rVV10 and on the same k-points, another state, with a net moment of 7.0 μB per formula unit, has a gap that is 0.26 eV narrower."]}, "run_times": {"this_property": ["r²SCAN+rVV10 single point with electric field gradients (24 atoms, 72 k-points, spin-polarised): 3.4 min on 16 vCPUs (Intel Xeon).", "r²SCAN+rVV10 single point (24 atoms, 72 k-points, spin-polarised): 4.1 min on 16 vCPUs (Intel Xeon).", "Together these used 2.0 vCPU-hours."]}}